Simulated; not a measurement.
{"formula": "MnAgAuAl", "space_group": "F-43m", "property": "Bader charges", "method": {"name": "r²SCAN, with Bader's analysis of the density", "program": "our DFT code", "known_error": "In our tests on over 100 crystals, our DFT code's and VASP's mean charges of an element differed by 0.01 e in the median, and by about 0.3 e at most, in perchlorates, where our DFT code's match a calculation with all the electrons."}, "notes": ["A Bader charge is not an oxidation state: in a salt it's usually smaller, and in an alloy it also counts how the atoms share the space.", "Our own script averages the atoms' charges, and gives any maximum of the density on a bond between two like atoms of a non-metal or metalloid to those atoms.", "Electrons between the atoms, as in an electride, count as an atom's unless the density has a maximum there.", "The values leave out spin–orbit coupling.", "The remaining notes are on the crystal's structure and ground state.", "r²SCAN can give a metal moments that are too large, or that the real one lacks, and can choose the wrong order."], "values": {"mean_charges_e": {"Mn": 0.87, "Ag": -0.66, "Au": -1.7, "Al": 1.49}, "mean_basin_volumes_Å3": {"Mn": 11.5, "Ag": 19.1, "Au": 24.8, "Al": 8.9}}, "structure": {"cell": {"a": 6.36}, "sites": [["Mn", "4a", 0, 0, 0], ["Ag", "4c", 0.25, 0.25, 0.25], ["Au", "4d", 0.75, 0.75, 0.75], ["Al", "4b", 0.5, 0.5, 0.5]], "relaxed_in": "r²SCAN", "starting_structure": "a calculated one from the Alexandria database"}, "ground_state": {"method": "r²SCAN", "program": "our DFT code", "energy_above_hull_meV_per_atom": 71, "magnetic_order": "ferromagnetic"}, "run_times": {"this_property": ["Our DFT code, r²SCAN single point with Bader charges (4 atoms, 16×16×16 k-mesh, spin-polarised): 64 s on 4 vCPUs (Intel Xeon)."]}}